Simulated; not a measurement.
{"formula": "Mn", "space_group": "Im-3m", "property": "magnetic ground state among collinear orders", "method": {"name": "r²SCAN", "program": "dft", "known_error": "On metals of V to Ni other than oxides and halides in our tests, it told rightly whether a magnet has a net moment or is an antiferromagnet in 82 of 96, made strong magnets' net moments 14% too large on average, and gave moments to 13 of 22 that have no magnetic order. Its competing phases and elements may have used one too. Put on one zero, their energies agreed within 0.13 meV per atom in nine of ten, but about one magnetic run in fifty ended in another state."}, "notes": ["The moments are spins alone, and a site's is that within a sphere whose radius is about 0.4 of its atom's shortest bond.", "Plain r²SCAN's moments in the antiferromagnetic metals that we tested were about right where the measured ones are large, but 1 to 2 μB too high where those are about 2 μB or less. Plain r²SCAN also gives moments, small or large, to many metals that have no magnetic order.", "r²SCAN's large moments on Mn made several metals' volumes over 5% too large in our tests."], "caution": "Some of these results are doubtful; see the notes after them.", "structure": {"cell": {"a": 3.102}, "sites": [["Mn", "2a", 0, 0, 0]], "relaxed_in": "r²SCAN", "starting_structure": "a calculated one from the Open Quantum Materials Database"}, "values": {"magnetic_order": "antiferromagnetic", "kind_of_order_is_decided_in_this_method": true, "net_moment_μB_per_formula_unit": 0.0, "site_moments_μB": {"Mn": [3.84, -3.84]}, "list_of_orders": [{"order": "the ground state's order (spins opposed in all of the Mn–Mn pairs at 2.69 Å, none at 3.09 Å and none at 3.11 Å)", "energy_meV_per_magnetic_atom": -272}, {"order": "spins opposed in half of the Mn–Mn pairs at 2.69 Å, all at 3.09 Å and all at 3.11 Å", "energy_meV_per_magnetic_atom": -251}, {"order": "spins opposed in 3/4 of the Mn–Mn pairs at 2.69 Å, half at 3.09 Å and none at 3.11 Å", "energy_meV_per_magnetic_atom": -227}, {"order": "spins opposed in half of the Mn–Mn pairs at 2.69 Å, all at 3.09 Å and none at 3.11 Å", "energy_meV_per_magnetic_atom": -167}, {"order": "parallel spins", "energy_meV_per_magnetic_atom": 0}]}, "ground_state": {"method": "r²SCAN", "program": "dft", "energy_above_hull_meV_per_atom": 0}, "notes_on_the_results": {"notes": ["By their coarse meshes of k-points, the list's energies can be several meV off.", "The crystal's relaxation began in space group P6_3/mmc with 4 atoms in the primitive cell, and didn't keep that symmetry, though it ended within 0.03 Å of some that it had lacked.", "Spins are opposed in all of the Mn–Mn pairs at 2.69 Å and in none at 3.09 Å. The spins form alternating (100) layers, 1.6 Å apart.", "This is the lowest state found from 21 collinear starts. The list's distances and energies, per Mn, are from rougher runs with fewer k-points, on one structure close to the final one. With the two compared states relaxed and with the full k-points, this state lies 136 meV per Mn below the state that parallel spins led to. Some spins of a parallel start turned over by themselves, so there is no relaxed parallel state to compare with. In the list, the lowest state with parallel spins has a net 3.8 μB per formula unit, and the compared run has 0.0. The list leaves out further states, from −130 up.", "This order would keep the crystal's symmetry, but gains by a distortion that changes it, to which another order led."]}}